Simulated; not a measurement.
{"formula": "Sc2NbRu5B2", "space_group": "P4/mbm", "property": "plasma frequency and Fermi velocity", "method": {"name": "r²SCAN", "program": "The DFT code and BoltzTraP2 26.3.1", "known_error": "In our tests on 28 metals, its plasma frequencies missed the measured ones by 13% in the median and were mostly too high, most of all in the magnets Fe and FeSn, at 1.7 and 2.6 times the measured."}, "notes": ["BoltzTraP2 interpolated the bands from 220 irreducible k-points. The sums over the Fermi surface are at 300 K, without spin–orbit coupling. The plasma frequency is Drude's, unscreened. All electrons are taken to have one mean free path λ, which isn't calculated. Correlations that make electrons heavier are left out."], "values": {"plasma_frequency_eV": 3.85, "rms_fermi_velocity_1e5_m_per_s": 3.62, "resistivity_times_mean_free_path_1e-16_ohm_m2": 13.5, "lowest_plasma_frequency_eV": 2.84, "highest_plasma_frequency_eV": 5.33, "resistivity_times_mean_free_path_along_best_axis_1e-16_ohm_m2": 7.6, "resistivity_times_mean_free_path_along_worst_axis_1e-16_ohm_m2": 21.9}, "structure": {"cell": {"a": 9.425, "c": 3.054}, "sites": [["Sc", "4g", 0.1738, 0.6738, 0], ["Nb", "2a", 0, 0, 0], ["Ru", "2c", 0, 0.5, 0.5], ["Ru", "8j", 0.0728, 0.2167, 0.5], ["B", "4g", 0.3787, 0.8787, 0]], "relaxed_in": "r²SCAN", "starting_structure": "a calculated one from the Alexandria database"}, "ground_state": {"method": "r²SCAN", "program": "dft", "energy_above_hull_meV_per_atom": 10, "magnetic_order": "none"}, "notes_on_the_results": {"notes": ["The plasma frequency is 2.84 eV in the ab plane and 5.33 along c, with a root mean square of 3.85. On their own k-mesh, these sums have 0.59 states per eV and atom at the Fermi level.", "The resistivity times λ is 21.9 × 10⁻¹⁶ Ω m² in the ab plane and 7.60 along c, with a harmonic mean of 13.5."]}, "run_times": {"this_property": ["r²SCAN single point with band energies, 5 runs (20 atoms, 162 k-points): from 11 s (bands at 45 k-points) to 43 s (bands at 320 k-points) on 16 vCPUs (AMD EPYC), summing to 2.1 min.", "BoltzTraP2, band interpolation and Boltzmann transport, 3 runs (20 atoms): from 5 s (11 bands, 45 irreducible k-points) to 5 s (12 bands, 220 irreducible k-points) on 4 vCPUs (AMD EPYC), summing to 15 s.", "Together these used 35 vCPU-minutes."]}}